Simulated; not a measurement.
{"reaction": "ZnH(OiPr) → ZnH(OH) + propene", "what": "Loss of an alkene from OiPr in hydrido(isopropoxo)zinc, in the gas", "ligands": {"OiPr": "isopropoxo", "OH": "hydroxo"}, "about": "Each species is calculated as one uncharged molecule in vacuum, in its lowest form found, whatever its form in a real solid, liquid or vapour. Molecules are chosen to fill series, and some have never been made.", "series": ["Loss of an alkene from OiPr in MH(OiPr), in the gas", "Loss of an alkene from X in ZnHX, in the gas", "Loss of an alkene from OiPr in Zn(OiPr)Z, in the gas"], "method": {"program": "The DFT code, in Gaussian basis sets, with all electrons and scalar relativity (X2C).", "structures": "Shapes, conformers and spins were searched with the learned potential OrbMol-v2. The lowest few of each spin were then relaxed in PBE0-D3(BJ), which also gave the harmonic vibrations. That used x2c-TZVPPall on C and H, and the energies' basis on other atoms.", "energies": "Single points on those structures, each with a search for lower electronic states, in x2c-TZVPPall (quadruple zeta from K on) with added diffuse functions, and with no counterpoise correction. Open shells are unrestricted, and so is a singlet where that lowers it. Each species has the spin that is lowest in ωB97M-V, which is the main method. ωB97M(2) is a double hybrid.", "CCSD(T)": "On restricted Hartree–Fock orbitals, in x2c-TZVPPall, plus MP2's change on going to x2c-QZVPPall with added diffuse functions. Hf to Hg instead have cc-pwCVTZ-PP and cc-pwCVQZ-PP, with core potentials. The valence is correlated, with any shells just under it, and the rest is frozen. It isn't extrapolated to a complete basis.", "thermal_terms": "An ideal gas at 1 bar, of rigid rotors with PBE0-D3(BJ)'s unscaled harmonic vibrations. The entropy of modes under about 100 cm⁻¹ is damped by Grimme's formula. Only one conformer counts, so entropies and free energies of floppy molecules are rough. All the methods share these terms, and the spin–orbit shift.", "charges_and_bond_orders": "Intrinsic charges and spin populations come from the DFT code's own form of intrinsic atomic orbitals, and bond orders are Wiberg–Mayer indices in similar orbitals.", "spin_orbit_coupling": "Only degenerate radicals' first-order lowering is counted, from their PBE0 orbitals, or for a free atom from the DFT code's built-in PBE atom."}, "check_against_measurements": "This kind of step is unchecked, as the check had no such case. On 16 measured enthalpies of reductive elimination (of H2, CH4, SiH4 or a halogen, mostly from groups 13 and 14), ωB97M-V is off by a mean of 11 kJ/mol (3.7%), and passes the marks that were set beforehand.", "check_of_the_search": "Of 139 random reactions that were searched again, with 2.5 times the effort and other random starts, 0 of 263 species and 2 of 32 saddles came out over 4 kJ/mol lower. The largest fall in a barrier was 41 kJ/mol (13%). The reaction enthalpies moved by a mean of 0.1 kJ/mol (0.04%). That leaves out 1 whose repeat hadn't ended.", "products_less_reactants": {"enthalpy_at_298_K_kJ_per_mol": {"ωB97M-V": 54.0, "PBE0-D3(BJ)": 63.7, "r²SCAN-D4": 60.7, "ωB97M(2)": 57.7, "CCSD(T)": 57.7}, "agreement": "The 5 values agree on its sign. They span 10 kJ/mol, or 18% of ωB97M-V's.", "its_parts_kJ_per_mol": {"ωB97M-V electronic energy": 64.5, "spin–orbit shift": 0.0, "PBE0-D3(BJ) zero-point energy": -14.1, "heating to 298 K": 3.6}, "PBE0-D3(BJ)_entropy_at_298_K_J_per_mol_K": 167, "ωB97M-V_Gibbs_energy_at_1_bar_kJ_per_mol": {"298 K": 4, "500 K": -31, "700 K": -66}, "D3(BJ)_dispersion's_part_of_PBE0's_value_kJ_per_mol": 8.9}, "barrier": {"path": "One step, in the reactant's spin, in which a hydrogen moves from the alkyl group's second carbon to the ligand's donor atom, whose bond to that group breaks. No other mechanism was searched, and one may be faster.", "search": "It's the lowest found in 24 tries with the learned potential OrbMol-v2, refined in PBE0-D3(BJ). It was followed downhill to both sides in PBE0-D3(BJ) too.", "check_against_measurements": "This kind of step is unchecked, as the check had no such case. A check on 9 measured activation energies (of β-hydride elimination from alkyls of B, Al and Ga, and of the decay of SiH4, Si2H6 and GeH4) missed its marks, as only 5 gave a saddle in PBE0. With ωB97M-V added for such saddles, 9 of the same cases give one, and ωB97M-V is off by a mean of 10 kJ/mol (6.3%), and most on Si2H6, whose saddle lies under its products. Its changes between like molecules are 83% off, and too few are clear for a verdict.", "from_the_separate_reactants_to_the_saddle_without_tunnelling": {"enthalpy_at_298_K_kJ_per_mol": {"ωB97M-V": 254.1, "PBE0-D3(BJ)": 248.0, "r²SCAN-D4": 235.8, "ωB97M(2)": 254.7, "CCSD(T)": 258.1}, "agreement": "The 5 values agree on its sign. They span 22 kJ/mol, or 9% of ωB97M-V's.", "its_parts_kJ_per_mol": {"ωB97M-V electronic energy": 274.4, "spin–orbit shift": 0.0, "PBE0-D3(BJ) zero-point energy": -21.2, "heating to 298 K": 0.8}, "PBE0-D3(BJ)_entropy_at_298_K_J_per_mol_K": 11, "ωB97M-V_Gibbs_energy_at_1_bar_kJ_per_mol": {"298 K": 251, "500 K": 248, "700 K": 245}, "D3(BJ)_dispersion's_part_of_PBE0's_value_kJ_per_mol": 0.7}, "saddle_in_PBE0-D3(BJ)": {"imaginary_wavenumber_cm⁻¹": 1818, "breaking": [{"bond": "C–H", "length_Å": 1.439, "order": 0.39}, {"bond": "O–C", "length_Å": 1.815, "order": 0.51}], "forming": [{"bond": "O–H", "length_Å": 1.206, "order": 0.42}], "moving_hydrogen's_intrinsic_charge_e": 0.33, "centre's_intrinsic_charge_e": 1.18, "atoms_Å": "Zn 0.000 0.000 0.000; H 0.960 0.874 0.758; C 0.063 -1.830 -3.128; C -1.309 -1.806 -2.541; C -1.896 -2.985 -2.007; O -1.114 -1.050 -0.903; H -0.003 -2.230 -4.144; H 0.513 -0.840 -3.187; H 0.715 -2.489 -2.553; H -1.968 -1.040 -2.938; H -1.563 -2.169 -0.869; H -2.970 -3.099 -2.077; H -1.315 -3.900 -2.057"}}, "rates": {"method": "Transition-state theory for this one path, with no tunnelling or recrossing. It's capped where the step or its reverse would outrun the collisions of hard spheres 5 Å across. It's the forward rate alone, in the high-pressure limit, so a small molecule at a reactor's pressure can be far slower, and a surface far faster. The rates aren't checked against measurements, and an error of 10 kJ/mol changes one 8-fold at 300 °C. The methods share their entropies, whose error can be tenfold too, and isn't in the spread.", "200 °C": {"log10_of_the_rate_per_s": {"ωB97M-V": -14.4, "PBE0-D3(BJ)": -13.8, "r²SCAN-D4": -12.4, "ωB97M(2)": -14.5, "CCSD(T)": -14.9}, "spread_across_methods_in_powers_of_ten": 2.5, "in_ωB97M-V": {"set_by": "the saddle", "ΔH_kJ_per_mol": 255, "log10_of_the_prefactor_of_exp(−ΔH/RT)_per_s": 13.7}}, "300 °C": {"log10_of_the_rate_per_s": {"ωB97M-V": -9.4, "PBE0-D3(BJ)": -8.9, "r²SCAN-D4": -7.8, "ωB97M(2)": -9.5, "CCSD(T)": -9.8}, "spread_across_methods_in_powers_of_ten": 2.0, "in_ωB97M-V": {"set_by": "the saddle", "ΔH_kJ_per_mol": 255, "log10_of_the_prefactor_of_exp(−ΔH/RT)_per_s": 13.8}}, "400 °C": {"log10_of_the_rate_per_s": {"ωB97M-V": -5.9, "PBE0-D3(BJ)": -5.5, "r²SCAN-D4": -4.5, "ωB97M(2)": -6.0, "CCSD(T)": -6.2}, "spread_across_methods_in_powers_of_ten": 1.7, "in_ωB97M-V": {"set_by": "the saddle", "ΔH_kJ_per_mol": 256, "log10_of_the_prefactor_of_exp(−ΔH/RT)_per_s": 13.9}}}, "species": [{"species": "ZnH(OiPr)", "name": "hydrido(isopropoxo)zinc", "formula": "C3H8OZn", "spin": "singlet", "starts_relaxed": {"by the learned potential": 32, "by DFT, until clearly higher": 2}, "in_PBE0-D3(BJ)": {"bonds_to_the_centre": [{"ligand": "H", "count": 1, "distances_Å": {"Zn–H": 1.497}, "bond_order": 0.67, "relaxed_force_constant_N_per_m": 242, "ligand's_intrinsic_charge_e": -0.44}, {"ligand": "OiPr", "count": 1, "distances_Å": {"Zn–O": 1.765}, "bond_order": 0.38, "relaxed_force_constant_N_per_m": 340, "ligand's_intrinsic_charge_e": -0.75}], "angles_degrees": {"H–Zn–O": [175]}, "centre's_charge_e": {"intrinsic": 1.2, "Bader": 0.94}, "dipole_moment_D": 0.97, "highest_filled_level_eV": -7.35, "orbital_gap_eV": 6.9, "zero_point_energy_kJ_per_mol": 273.6, "entropy_at_298_K_J_per_mol_K": 349, "strongest_harmonic_infrared_bands_[cm⁻¹,km/mol]": [[494, 72], [1017, 63], [1201, 162], [2038, 100], [3104, 79]], "atoms_Å": "Zn 0.000 0.000 0.000; H 0.999 0.148 1.104; C -0.254 -1.237 -3.101; C -1.455 -1.051 -2.191; C -1.842 -2.352 -1.508; O -1.237 -0.028 -1.258; H -0.456 -1.968 -3.888; H 0.018 -0.290 -3.569; H 0.606 -1.597 -2.525; H -2.304 -0.727 -2.810; H -2.695 -2.195 -0.848; H -2.102 -3.125 -2.235; H -1.005 -2.727 -0.907"}}, {"species": "ZnH(OH)", "name": "hydrido(hydroxo)zinc", "formula": "H2OZn", "spin": "singlet", "starts_relaxed": {"by the learned potential": 24, "by DFT, until clearly higher": 3}, "in_PBE0-D3(BJ)": {"bonds_to_the_centre": [{"ligand": "H", "count": 1, "distances_Å": {"Zn–H": 1.496}, "bond_order": 0.68, "relaxed_force_constant_N_per_m": 244, "ligand's_intrinsic_charge_e": -0.44}, {"ligand": "OH", "count": 1, "distances_Å": {"Zn–O": 1.765}, "bond_order": 0.4, "relaxed_force_constant_N_per_m": 359, "ligand's_intrinsic_charge_e": -0.76}], "angles_degrees": {"H–Zn–O": [176]}, "centre's_charge_e": {"intrinsic": 1.2, "Bader": 0.94}, "dipole_moment_D": 1.47, "highest_filled_level_eV": -8.3, "orbital_gap_eV": 7.69, "zero_point_energy_kJ_per_mol": 50.2, "entropy_at_298_K_J_per_mol_K": 251, "strongest_harmonic_infrared_bands_[cm⁻¹,km/mol]": [[486, 65], [500, 57], [683, 96], [744, 53], [2044, 79]], "atoms_Å": "Zn 0.000 0.000 0.000; H -0.457 0.548 -1.314; O 0.541 -0.758 1.499; H 0.675 -0.186 2.254"}}, {"species": "propene", "name": "propene", "formula": "C3H6", "smiles": "C=CC", "spin": "singlet"}], "run_times": ["search over shapes, conformers and spins, with the learned potential OrbMol-v2, 3 runs (4 to 13 atoms): 18 to 80 s each on 4 vCPUs (AMD EPYC).", "PBE0-D3(BJ) relaxations and vibrations, in the DFT code, 3 runs (4 to 13 atoms): 12 to 184 s each on 4 vCPUs (AMD EPYC).", "single points in four functionals, with PBE0's charges and bond orders, in the DFT code, 4 runs (4 to 13 atoms): 27 to 117 s each on 4 vCPUs (AMD EPYC).", "CCSD(T) in a triple-zeta basis, and MP2 in a quadruple-zeta one, in the DFT code, 2 runs (13 atoms): 78 to 80 s each on 16 vCPUs (AMD EPYC).", "CCSD(T) in a triple-zeta basis, and MP2 in a quadruple-zeta one, in the DFT code (4 atoms): 15 s on 4 vCPUs (AMD EPYC).", "CCSD(T) in a triple-zeta basis, and MP2 in a quadruple-zeta one, in the DFT code (9 atoms): 7 s on 8 vCPUs (AMD EPYC).", "search for the saddle point, with the learned potential OrbMol-v2 (13 atoms): 118 s on 4 vCPUs (Intel Xeon).", "PBE0-D3(BJ) saddle search and vibrations, in the DFT code (13 atoms): 336 s on 4 vCPUs (AMD EPYC)."]}